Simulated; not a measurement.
{"formula": "Ba4Sr3Mg", "space_group": "P4/mmm", "property": "relaxed structure and formation energy", "method": {"name": "r²SCAN", "program": "dft", "known_error": "On alloys and other crystals with few anions or none in our tests, it missed measured formation enthalpies by 0.05 eV per atom and volumes by 1.5% on average. Its competing phases and elements may have used any of our builds. Put on one zero, their energies agreed within 0.13 meV per atom in nine of ten, but about one magnetic run in fifty ended in another state."}, "notes": ["A learned potential took the relaxation's first steps, and DFT finished it. No distortion of lower symmetry was looked for, except any that an order of spins or orbitals brings, so the crystal may be unstable against one.", "The hull is built from a list of measured and predicted phases of these elements, in the same method. Most of those were relaxed by a learned potential and then loosely by DFT, which in a few left the potential's cell as it was.", "The states at the Fermi level are averaged over about 0.1 eV.", "A label such as Ba1 counts that element's sites, in the structure's order.", "The formation energy is relative to bcc Ba, fcc Sr (ferromagnetic in r²SCAN, unlike the real metal; the moments lower that metal by about 8 meV per Sr atom) and hcp Mg.", "Our list of phases has no other structure of this formula, so none was compared."], "caution": "Some of these results are doubtful; see the notes after them.", "values": {"formation_energy_eV_per_atom": -0.019, "energy_above_hull_meV_per_atom": 16, "cohesive_energy_eV_per_atom": 1.92, "band_gap_eV": 0.0, "states_at_fermi_level_per_eV_per_atom": 0.79, "unenhanced_sommerfeld_coefficient_mJ_per_K2_per_mol_of_atoms": 1.86, "density_g_per_cm3": 3.03, "volume_Å3_per_atom": 57.37, "magnetic_order": "ferrimagnetic", "kind_of_order_is_decided_in_this_method": false, "net_moment_μB_per_formula_unit": 0.24, "dimensions_of_bonding": 3, "is_polar": false, "nearest_neighbours_Å": {"Ba–Mg": 3.75, "Ba–Ba": 4.3, "Sr–Sr": 4.3}, "neighbours": {"Ba1": "4 Ba at 4.30 Å and 8 Sr (4 at 4.52 and 4 at 4.56 Å) [cuboctahedron]", "Ba2": "4 Mg at 3.75 Å, 5 Ba (4 at 4.30 and 1 at 4.38 Å) and 4 Sr at 4.61 Å", "Sr1": "4 Sr at 4.30 Å and 8 Ba at 4.56 Å [cuboctahedron]", "Sr2": "4 Sr at 4.30 Å and 8 Ba (4 at 4.52 and 4 at 4.61 Å) [cuboctahedron]", "Mg": "8 Ba at 3.75 Å"}, "lowest_mixture_of_other_formulas": [{"formula": "Ba13Sr2", "space_group": "P-1", "share_of_atoms": 0.561, "formation_energy_eV_per_atom": -0.022, "structure_is_from": "Alexandria"}, {"formula": "BaSr17", "space_group": "C2/m", "share_of_atoms": 0.252, "formation_energy_eV_per_atom": -0.006, "structure_is_by_analogy": true}, {"formula": "SrMg2", "space_group": "P6_3/mmc", "share_of_atoms": 0.188, "formation_energy_eV_per_atom": -0.111, "structure_is_from": "the Materials Project"}], "energy_above_that_mixture_meV_per_atom": 16}, "structure": {"cell": {"a": 4.305, "c": 24.77}, "sites": [["Ba", "2g", 0, 0, 0.1369], ["Ba", "2g", 0, 0, 0.4115], ["Sr", "1c", 0.5, 0.5, 0], ["Sr", "2h", 0.5, 0.5, 0.2716], ["Mg", "1d", 0.5, 0.5, 0.5]], "relaxed_in": "r²SCAN", "before_relaxation": {"source": "a calculated one from the Alexandria database", "space_group": "P4/mmm", "cell": {"a": 4.38, "c": 23.1}, "sites": [["Ba", "2g", 0, 0, 0.1355], ["Ba", "2g", 0, 0, 0.408], ["Sr", "1c", 0.5, 0.5, 0], ["Sr", "2h", 0.5, 0.5, 0.2708], ["Mg", "1d", 0.5, 0.5, 0.5]]}}, "notes_on_the_results": {"notes": ["The magnetic order is undecided, since a rougher run with opposed spins, which are slight within the atomic spheres, ended near or below parallel spins and wasn't followed up. DFT often gives a metal weak moments that the real one lacks, so this one's may not be real."]}, "run_times": {"relaxation_and_ground_state": ["The learned potential PET-MAD, first guess at the structure, which DFT may not use (8 atoms): 13 s on 4 vCPUs (AMD EPYC).", "r²SCAN single point, 9 runs: from 6 s (8 atoms, 64 k-points, light settings) to 63 s (16 atoms, 32 k-points, spin-polarised, light settings) on 4 vCPUs (AMD EPYC), summing to 6.0 min.", "r²SCAN single point, 3 runs (16 atoms, spin-polarised, light settings): from 12 s (49 k-points) to 30 s (32 k-points) on 16 vCPUs (AMD EPYC), summing to 70 s.", "r²SCAN relaxation, 5 runs (8 atoms): from 8 s (98 k-points, 2 steps) to 2.2 min (98 k-points, spin-polarised, 10 steps) on 16 vCPUs (AMD EPYC), summing to 3.5 min.", "r²SCAN single point with band energies (8 atoms, 196 k-points, bands at 75 k-points, spin-polarised): 39 s on 16 vCPUs (AMD EPYC).", "Together these used 1.8 vCPU-hours."]}}